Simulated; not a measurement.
{"formula": "SrRu2C2", "space_group": "Fddd", "property": "optical response and colour of a metal", "method": {"name": "r²SCAN", "program": "dft", "known_error": "In our tests on 21 metals, its reflectance near 633 nm missed the measured one by 4 percentage points in the median, but by 19 to 28 in copper, TiN and AuAl₂, and in an earlier test by 38 in VN."}, "notes": ["The spectrum is that of independent particles, without local fields or spin–orbit coupling. The free electrons' damping isn't calculated, but taken as 0.1 eV. The transitions between bands are smeared by 0.1 eV, and their lifetimes, which would smooth peaks and dips, are left out.", "A reflectance is a flat surface's at normal incidence, and the colour is that of its mirror reflection in daylight. They and ε are means over polarisations. The film is free-standing and has that mean ε, and the sunlight is AM1.5G. The sphere is far smaller than the wavelength, and a value for a range is a mean over photon energy.", "The lowest plasmon is taken as the first energy at which ε₁ rises through zero with an ε₂ under 2, or under 5 if that zero is sharp. The strongest peak of energy loss can lie far higher. Over 8 eV ε₁ often grazes zero, so the plasmon can be many eV wide, and another zero could have counted. Its energy hasn't been tested against measurement."], "structure": {"origin_choice": 2, "cell": {"a": 6.152, "b": 9.137, "c": 10}, "sites": [["Sr", "8a", 0.125, 0.125, 0.125], ["Ru", "16g", 0.125, 0.125, 0.4912], ["C", "16f", 0.125, 0.4488, 0.125]], "relaxed_in": "r²SCAN", "starting_structure": "a guess, made by putting other elements into a structure that a learned potential had relaxed, and scaling its cell"}, "values": {"unscreened_plasma_energy_of_free_electrons_eV": 2.63, "least_unscreened_plasma_energy_over_polarisations_eV": 2.0, "polarisation_of_plasmon_and_onset": "along b", "lowest_plasmon_eV": 14.21, "interband_onset_eV": null, "reflectance_percent": {"450 nm": 47, "550 nm": 47, "633 nm": 48, "650 nm": 48}, "permittivity_at_633_nm": {"ε1": 11, "ε2": 19}, "interband_ε2": {"0.5 eV": 25, "0.75 eV": 25, "1 eV": 13, "1.25 eV": 17, "1.5 eV": 15, "2 eV": 19, "3 eV": 16, "5 eV": 7.9}, "colour_CIELAB": {"L*": 74, "a*": 0, "b*": 0, "C*": 0}, "sunlight_absorbed_by_an_opaque_piece_percent": 52, "daylight_through_a_10_nm_film_percent": 24, "width_of_hyperbolic_range_eV": 0.0, "absorption_of_a_small_sphere_in_water_um2_per_um3": {"400 to 700 nm": 12, "700 to 1350 nm": 4.7}, "mean_interband_ε2_from_800_to_2500_nm": 20}, "ground_state": {"method": "r²SCAN", "program": "dft", "energy_above_hull_meV_per_atom": 18, "magnetic_order": "none"}, "notes_on_the_results": {"notes": ["The free electrons' plasma energy is 2.63 eV (2.5 along a, 3.2 along b and 2.0 along c). The plasmon is given for light polarised along b, where the crystal conducts best. That polarisation's ε₁ first rises through zero at 0.41 eV, but with an ε₂ of 41 that is too damped to count as a plasmon. The lowest zero that is sharp, or has little loss, is the plasmon at 14.21 eV.", "Up to 8 eV, the mean ε₂ of the transitions between bands has local peaks of 36 at 0.6 eV and 19 at 2.0 eV. For light polarised along b, the ε₂ of the transitions between bands is already over 1 at 0.3 eV, the lowest energy that is looked at, so no onset is given. A clear window, in which it stays under 1 just above the plasmon, is looked for only where the plasmon lies under 5 eV.", "At 633 nm, depending on the polarisation, it reflects 48% along a, 50% along b and 47% along c, a contrast of 3 points.", "The absorption of a small sphere of it in water has no strong, clear peak between 0.5 and 5 eV, but rises to 53 μm² per μm³ by 5 eV. The sphere's plasmon needs ε₁ near −3.5 and a small ε₂.", "From 6.42 eV to 7.93 eV, ε₁ is negative for one polarisation and positive for another, and that is the widest of several such stretches. But to count as hyperbolic it has to be larger in size than ε₂ in both, and no such range is 0.05 eV wide. Within that stretch it comes nearest at 7.11 eV, where ε is 1.2 + 6.0i along a, −1.5 + 7.4i along b and −1.3 + 7.0i along c."]}, "run_times": {"this_property": ["r²SCAN single point with independent-particle optics (10 atoms, 8×8×8 k-mesh, 126 bands, k·p interpolation between the k-points): 1.7 min on 4 vCPUs (AMD EPYC)."]}}